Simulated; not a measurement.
{"film": "RuAl", "face": "RuAl(100)", "precursor": "RuF5", "co_reactants": ["Al(CH3)3", "H2"], "about": "A calculated cycle of thermal atomic layer deposition (ALD), in growth on one face of the film itself, so it says nothing of nucleation on another material. Its values are calculated, and use a measurement only where they say so. The precursor and the process may never have been tried, and volatility wasn't calculated. * marks an adsorbed species, (g) a gas and (s) a solid. Formulas show which atoms are joined, and no multiple bonds.", "caveat": "In rev-vdW-DF2's tests of this slab with Cl, CO and an adatom, a finer k-mesh than the energies' moved an energy of adsorption by up to 0.02 eV (0.9%), a wider cell (where the site was the same) by 0.02 eV (0.9%), and more held layers by 0.02 eV (1.2%), where the percentages are of those energies' mean size.", "series": ["Thermal ALD on RuAl(100) with Al(CH3)3 and then H2, in which the metal's precursor changes", "Thermal ALD on RuAl(100) from RuF5, in which the co-reactant changes", "Thermal ALD from RuF5 and Al(CH3)3 and then H2, in which the film or its face changes"], "conditions": "RuF5 at 10 Pa for 2 s, then Al(CH3)3 at 100 Pa for 10 s, then H2 at 100 Pa for 10 s, each followed by 5 s in vacuum. Single RuF5 units are in equilibrium with larger molecules, which are taken to land as such units with no barrier. Single Al(CH3)3 units are in equilibrium with larger molecules, which are taken to land as such units with no barrier.", "method": {"slab": "The slab was cut from the crystal at rev-vdW-DF2's lattice (a = 2.993 Å), and is 8.8 Å thick, with its lowest 57% of atoms held and Al outermost. In rev-vdW-DF2 it had the lowest surface energy of 8 endings of 5 low-index faces that aren't polar, each in its smallest cell, at chemical potentials midway between those of the film's equilibria with its two neighbouring solids.", "dft": "Plane-wave PAW DFT in our DFT code. Each adsorbed fragment and each step was calculated alone on a slab about 11 to 14 Å wide. Learned potentials proposed poses and paths, and rev-vdW-DF2 gave the structures and the adsorbates' harmonic vibrations. r²SCAN+rVV10, optB88-vdW and RPBE are single points on those. optB88-vdW is close kin to rev-vdW-DF2, so their agreement shows little. RPBE has no dispersion, and can leave a molecule unbound on those structures, which acts as a false barrier to its landing, so its kinetics means little for bulky precursors.", "network": "The steps were listed by rule: the loss of each ligand, the scissions of small fragments, chosen transfers of H and of ligands, and the ways to volatile products. A step outside that list may be faster. A metal complex or silane that any of our cycles doses is taken only in the pose in which it lands, even where a step makes it on the face. Some have a form that is lower by 0.2 to about 2 eV, so such a step can be far too slow. No step here joins C* to C2*, which can matter. The co-reactant by itself runs on all this cycle's steps, which depend on the precursor's ligands, so its own deposit, and whether growth counts as self-limited, can differ greatly between cycles on one face.", "rates": "Harmonic transition-state theory, on the adsorbates' own modes less a saddle's lowest, with those under 50 cm⁻¹ raised to that, and ideal gases with their full entropy. There's no tunnelling, and equivalent paths count once. Diffusion and a molecule's landing in its adsorbed state are assumed to have no barrier. An atom joins or leaves a solid, with no barrier, as a bare adatom. On a flat face a lone one usually lies well above the solid, so the last ligand may leave more easily at a real step or island. A metal atom can also do so with one of the face's O, as at a kink, and in a further run with one halogen. Either can give etching, which may or may not be real. Where DFT's layers of a compound film's own elements, or of Al or Zn, gather into islands, atoms also pass straight between those and the solids, which can speed etching as well as growth, though a step's values are a lone adatom's. Other atoms first have to leave theirs.", "simulation": "Our own mean-field rate equations, with 15 sites a nm² and nothing fitted to measurements, ran from the clean face for up to 100 cycles. Residues can go on building up for thousands, so even a growth that isn't marked as still changing may later fall, or stop. By-products never return, one with a metal, Si or B but no C or H leaves no faster than its vapour pressure in that functional allows (where it isn't also a reactant, and the calculated solids and 100 Pa of O2 can make it up; RPBE's is often many powers of ten above the others', and can give false etching), and the face keeps its structure. In a cycle, residues stay on top and block the face, and a solid that their chemical potentials favour is only noted. The precursor was also run by itself, on the steps that all its cycles on this face share, and once more with its metal's carbides, nitrides, oxides and phosphides free to grow and one atomic layer of the film within reach. Any carbon of its own can also become graphite, with no barrier, in a third such run, and in no other. In those three its own O, and its N except on a nitride, are crowded as its other fragments are. No other solid has a surface of its own, so the model can miss the growth of an oxide that ends a real window. The cycles ended sooner only where they repeated exactly, or were very slow to integrate. Any others are marked as still changing if their deposit varied by over 5% plus 0.005 atoms a nm² in the last 30, unless they swing. A swing's mean can depend on the time steps. The metal and each calculated compound of the film's two elements can grow, with no barrier to nucleation or to mixing, though a bare metal atom reaches a compound only through its pure solid, and one atomic layer of the earlier film can react in each cycle, or in the whole of a reactant's run by itself. Many windows rest on that depth. Bare foreign adatoms that are under 1e-20 a site name no solid, unless the face also holds islands of them, or bare carbon chains. A gas whose solids weren't calculated is assumed to have another halide's vapour pressure: RuF3 takes RhF3's and RuF4 takes RhF4's. In rev-vdW-DF2 at 300 °C, 37 pairs of one metal's like chlorides, bromides and iodides, of which at least one was under 100 Pa, differed by a mean 0.8 powers of ten (6% of the free energy of vaporisation), and Mo's and Rh's fluorides by up to 4.", "crowding": "A fragment's binding weakens as in DFT's layers of it, or of one with the same two or more atoms other than H, and steeply beyond the densest, which a small cell can make too sharp for a large ligand. Any other, and NH3, is raised by the layer's spreading pressure times its van der Waals footprint, and if it's volatile by at most its binding. Any attraction in DFT's layers is left out, unless single atoms gather into islands. A gas with a calculated vapour pressure counts as volatile above 1e-4 Pa, a sharp switch that can itself start or stop the growth. Only this cycle's own layers lend their curves, so another cycle on this face may crowd the same fragment differently. A molecule that may lie on top of the layer takes almost no room, so one that evaporates slowly can pile up past a layer. A metal complex's saddle is raised as its reactants are, and any other by the mean of its two sides. There are no hydrogen bonds between unlike species, so NH3 and H2O are hindered too much. In 5678 of our rev-vdW-DF2 calculations of a fragment or a saddle in a layer of another, made after this rule was chosen, the mean rise was 0.52 eV, and 0.80 eV by this rule, whose mean error was 0.50 eV (77% of the rises' mean size). 40% of those layers were of O, CO, Cl or F, and 75% on pure metals. A full layer can jam, since a step's products need their whole size in it, which can give a false lack of growth. Growth can be very sensitive to those sizes: making one residue 7% smaller cut one cycle's a hundredfold, and giving fragments that differ only in H their own sizes, in place of one, moved some onsets by over 200 K, in several functionals alike. The model also assumes that H crowds only H, that bare metal atoms crowd only each other, that a co-reactant's own O, N, halogen, Si, B, Al or Zn species crowd only each other (but for O beside a halide or oxide precursor), and that all the rest crowd each other. In DFT's layers those groups do crowd each other. The assumption stands in for a real layer's defects and for reactions on top of it, so the groups' amounts can add up to more than a real face holds. One further run has a single group."}, "checks_against_measurements": ["This model missed our pass mark against published processes (70% of each outcome right, and temperatures within 50 K, better than guessing their median and 75% in order). So did an earlier version, whose cases guided its changes. It ran at its own doses, on flat faces, and is fitted to no case, but wasn't built blind to any. Growth counted, self-limited or not, at any temperature that the paper tried, unless one foreign solid stayed favoured. The figures are rev-vdW-DF2's. Its new cases are too few for a pass. Of 6 processes that grew the metal, it grew it in 3, but all of those are just old cases with one more dose. In 6 that grew an oxide or a nitride, it grew no metal, but nothing else either. For 7 precursors, its temperatures of decomposition were a mean 219 K from the published ones (42% of the absolute temperature; +162 K with its sign), or 120 K (23%; +40 K) if their carbon can become graphite, against 85 K for guessing their median. Many of the published ones are only upper bounds, and one is disputed. On the old cases, which are no test of the changes, it grew the metal in 19 of the 24 that did (RPBE in 4, and rev-vdW-DF2 in 2 if every adsorbate crowds every other), and wrongly in 3 of the 11 that didn't. It was off by 78 K (16%; +58 K) in 18 lowest reported temperatures of growth, against 47 K for guessing, and by 267 K (50%; +255 K) in 8 of decomposition, or 126 K (24%; +37 K) with graphite, against 86 K. Temperatures outside 50 to 650 °C count as those ends, and without graphite 9 of the 15 precursors didn't decompose below 650 °C. Most of the processes that grew the metal burn the ligands of Ru, Rh or Ir, and none confirms the model's growth from a chloride, or of a silicide or an aluminide.", "Against the tabulated enthalpies of 26 whole reactions of 12 precursors (halides, carbonyls and RuO₄), for each molecule of precursor, the mean absolute error was 1.57 eV (47% of the mean size) in rev-vdW-DF2, 1.59 (47%) in r²SCAN+rVV10, 1.94 (57%) in optB88-vdW and 1.76 (52%) in RPBE. Every one was too far uphill in every method, so the methods' spread doesn't show this error. VASP repeated three of them in all but RPBE, and was a further 0.05 to 0.36 eV uphill (2% to 13% of the error). In rev-vdW-DF2, 93 differences between them of over 0.3 eV (5.1 on average) were 15% off, and 95% had the right sign. So rev-vdW-DF2 missed our pass mark (0.5 eV and 15%). For 3 that burn two precursors' ligands, the mean absolute error was 5.53 eV (8.9% of the mean size) in rev-vdW-DF2, 4.46 (7.1%) in r²SCAN+rVV10, 5.67 (9.1%) in optB88-vdW and 4.88 (7.8%) in RPBE. So rev-vdW-DF2 missed our pass mark (the same).", "Against 15 barriers of small molecules on Ru, Rh, Ir and NiAl, derived from measurements (three are those of functionals that match molecular beams, one of them RPBE), the mean absolute error was 0.41 eV (46% of the mean size) in rev-vdW-DF2, 0.50 (55%) in r²SCAN+rVV10, 0.35 (39%) in optB88-vdW and 0.16 (18%) in RPBE. On average rev-vdW-DF2 put the 7 from the gas 0.56 eV (77%) too low, the 5 splittings on the surface 0.29 eV (31%) too low and the 3 recombinations 0.28 eV (22%) too high. In rev-vdW-DF2, 29 differences between them of over 0.2 eV (0.87 on average) were 58% off, and 86% had the right sign. So rev-vdW-DF2 missed our pass mark (0.2 eV and 25%, with differences under 50% off and 85% right in sign). RPBE met it. Trends between faces are barely tested. No measured case had a halogen, a precursor or a large ligand, or was on Mo or a silicide.", "Against 9 binding energies of H, O and small molecules on Ru, Rh and Ir, derived from measurements, the mean absolute error was 0.33 eV (29% of the mean size) in rev-vdW-DF2, 0.49 (43%) in r²SCAN+rVV10, 0.33 (29%) in optB88-vdW and 0.29 (25%) in RPBE. In rev-vdW-DF2, all of them were too strong. RPBE's error is mostly that of NH₃ and two alkanes, which it binds too weakly or not at all. In rev-vdW-DF2, 7 differences between them of over 0.2 eV (0.61 on average) were 25% off, and 100% had the right sign. So rev-vdW-DF2 missed our pass mark (0.2 eV and 25%, with differences under 50% off and 85% right in sign). Trends between faces are barely tested. No measured case had a halogen, a precursor or a large ligand, or was on Mo or a compound."], "this_network": {"fragments": 48, "steps": {"with a saddle": 70, "with no saddle on their lowest proposed path": 1, "with an estimated top": 2, "dropped, since a fragment of theirs falls apart by itself": 3}, "layers": 11}, "how_steps_are_given": "All are for the bare face, and count from reactants that lie apart, so crowding changes them. A rate is the constant times each reactant's coverage, and a landing's is for one site at its dose's pressure. The lists of fastest steps rank only scissions, chosen transfers and desorption, and not additions or most other reverse steps, which may be faster.", "cycle": {"simulation": "rev-vdW-DF2's at 300 °C", "outcome": "self-limited growth; a dose converts or removes nearly all of the main solid within reach, so the amounts may depend on that assumed depth", "its last cycle's balance for each Ru atom, to two figures, without traces but with side reactions, which an endless supply of gas can make huge": "1.3 [RuF5]2(g) + 1.5 RuF5(g) + 9.5 Al(CH3)3(g) → 0.33 Ru2Al3(s) + 0.026 RuAl2(s) + 0.32 RuAl(s) + 8.1 Al(CH3)2F(g) + 0.053 AlH(CH3)2(g) + 3.1 RuF4(g) + 12 CH3(g) + 0.054 CH4(g)", "doubt": "On a real face they may stay, or react in another way.", "route": "One closed route along that cycle's net flows, for one unit of Ru2Al3. Others run beside it, so its net reaction needn't be the balance. On balance this route takes up no H2.", "net": {"reaction": "[RuF5]2(g) + 13 Al(CH3)3(g) → Ru2Al3(s) + 10 Al(CH3)2F(g) + 19 CH3(g)", "electronic energy, and free energy at 200, 300 and 400 °C with each gas at 1 bar, in eV": {"rev-vdW-DF2": [9.35, -2.26, -4.35, -6.41], "r²SCAN+rVV10": [6.61, -5.01, -7.09, -9.16], "optB88-vdW": [9.22, -2.39, -4.48, -6.54], "RPBE": [7.63, -3.99, -6.07, -8.14]}, "by_other_methods": {"about": "Enthalpy at 298 K, partly from measurement. The gases and the solid's free atoms are in each method, in Gaussians, with rev-vdW-DF2's vibrations. It has no spin–orbit coupling, whose lowering of a heavy atom would put deposition further downhill. No rate or simulation uses it. Against the tabulated enthalpies of 12 reductions of gaseous halides and oxides by H₂, the mean absolute error was 0.46 eV (20% of the mean size) in ωB97M-V, 0.55 (23%) in ωB97M(2) and 0.35 (15%) in CCSD(T). So ωB97M-V missed our pass mark (0.5 eV and 15%). On the 26 reactions by which the slabs' methods were checked, the mean absolute error was 0.72 eV (21% of the mean size) in ωB97M-V, 0.85 (25%) in ωB97M(2) and 0.32 (9.4%) in CCSD(T). On the 3 that burn ligands, the mean absolute error was 1.68 eV (2.7% of the mean size) in ωB97M-V, 1.68 (2.7%) in ωB97M(2) and 0.32 (2.1%) in CCSD(T) (on the 1 that gave a value). No scored case had Rh or Ir.", "enthalpy_at_25_°C_eV": {"ωB97M-V": 5.93, "ωB97M(2)": 6.57}}}, "doses": [{"dose": "RuF5", "sum": "2 Ru2Al3(s) + [RuF5]2(g) → 6 RuAl(s) + 10 F*", "steps": [{"step": "[RuF5]2(g) → 2 RuF5*", "rev-vdW-DF2": [-16.0, 0.0, 3.6, 3.3, 1.7], "r²SCAN+rVV10": [-16.25, 0.0, 3.6, 3.6, 3.3], "optB88-vdW": [-16.48, 0.0, 3.6, 3.4, 2.2], "RPBE": [-14.31, 0.0, 0.9, -1.3, -2.8]}, {"step": "RuF5* → RuF4* + F*, with no saddle by assumption", "times": "2", "note": "Many starts of RuF5* fell apart as they relaxed on the learned potential PET-MAD, so the simulation lets it split and rejoin with no saddle, beside any path that has one. DFT didn't test that.", "reaction_energy_eV": {"rev-vdW-DF2": -1.83, "r²SCAN+rVV10": -1.8, "optB88-vdW": -1.89, "RPBE": -1.83}}, {"step": "RuF4* → RuF3* + F*", "times": "2", "note": "In DFT further bonds parted beyond its top.", "rev-vdW-DF2": [0.14, 0.64, 6.9, 8.1, 8.9], "r²SCAN+rVV10": [0.58, 0.75, 5.8, 7.2, 8.1], "optB88-vdW": [0.16, 0.61, 7.3, 8.4, 9.2], "RPBE": [-0.15, 0.47, 8.8, 9.6, 10.2], "bonds_at_the_saddle": "Ru–F 2.86 Å", "log10_prefactor": 13.8}, {"step": "RuF3* → RuF2* + F*", "times": "2", "note": "Its lowest proposed path had no saddle. Any further barrier is the height of a pose on that path over the lowest one.", "rev-vdW-DF2": [-1.26, 0.0, 13.0, 13.1, 13.1], "r²SCAN+rVV10": [-1.24, 0.0, 13.0, 13.1, 13.1], "optB88-vdW": [-1.32, 0.0, 13.0, 13.1, 13.1], "RPBE": [-1.26, 0.0, 13.0, 13.1, 13.1], "log10_prefactor": 13.1}, {"step": "RuF2* → RuF* + F*", "times": "2", "rev-vdW-DF2": [-0.41, 0.2, 11.2, 11.6, 11.8], "r²SCAN+rVV10": [-0.04, 0.26, 10.6, 11.1, 11.4], "optB88-vdW": [-0.4, 0.17, 11.6, 11.9, 12.1], "RPBE": [-0.69, 0.09, 12.4, 12.6, 12.7], "bonds_at_the_saddle": "Ru–F 3.27 Å", "log10_prefactor": 13.3}, {"step": "RuF* → Ru* + F*", "times": "2", "rev-vdW-DF2": [-0.77, 0.0, 12.4, 12.4, 12.4], "r²SCAN+rVV10": [-0.74, 0.05, 11.9, 11.9, 12.0], "optB88-vdW": [-0.84, 0.0, 13.0, 12.9, 12.8], "RPBE": [-0.73, 0.09, 11.4, 11.5, 11.7], "bonds_at_the_saddle": "Ru–F 3.14 Å", "log10_prefactor": 12.4}, {"step": "Ru* → Ru(s)", "times": "2", "reaction_energy_eV": {"rev-vdW-DF2": -1.54, "r²SCAN+rVV10": -1.83, "optB88-vdW": -1.37, "RPBE": -1.11}}, {"step": "Ru2Al3(s) → 2 RuAl(s) + Al*", "times": "2", "reaction_energy_eV": {"rev-vdW-DF2": 1.61, "r²SCAN+rVV10": 2.03, "optB88-vdW": 1.53, "RPBE": 1.57}}, {"step": "1/2 Ru(s) + Al* → 1/2 RuAl2(s)", "times": "4", "reaction_energy_eV": {"rev-vdW-DF2": -1.8, "r²SCAN+rVV10": -2.19, "optB88-vdW": -1.74, "RPBE": -1.76}}, {"step": "RuAl2(s) → RuAl(s) + Al*", "times": "2", "reaction_energy_eV": {"rev-vdW-DF2": 1.57, "r²SCAN+rVV10": 1.93, "optB88-vdW": 1.49, "RPBE": 1.52}}]}, {"dose": "Al(CH3)3", "sum": "6 RuAl(s) + 13 Al(CH3)3(g) + 10 F* → 3 Ru2Al3(s) + 10 Al(CH3)2F(g) + 19 CH3(g)", "steps": [{"step": "Al(CH3)3(g) → Al(CH3)3*", "times": "13", "rev-vdW-DF2": [-1.49, 0.0, 5.0, 4.9, 4.9], "r²SCAN+rVV10": [-1.71, 0.0, 5.0, 4.9, 4.9], "optB88-vdW": [-1.47, 0.0, 5.0, 4.9, 4.9], "RPBE": [-0.55, 0.0, 4.2, 3.4, 2.9]}, {"step": "Al(CH3)3* → Al(CH3)2* + CH3*", "times": "3", "rev-vdW-DF2": [0.43, 0.95, 3.7, 5.4, 6.6], "r²SCAN+rVV10": [0.63, 1.13, 1.8, 3.8, 5.3], "optB88-vdW": [0.37, 0.91, 4.1, 5.8, 6.9], "RPBE": [0.24, 0.85, 4.7, 6.3, 7.3], "bonds_at_the_saddle": "Al–C 3.68 Å", "log10_prefactor": 13.7}, {"step": "Al(CH3)3* + F* → Al(CH3)3F*", "times": "10", "rev-vdW-DF2": [-0.2, 0.25, 9.6, 10.1, 10.4], "r²SCAN+rVV10": [-0.34, 0.25, 9.6, 10.1, 10.4], "optB88-vdW": [-0.16, 0.25, 9.6, 10.1, 10.4], "RPBE": [0.05, 0.35, 8.5, 9.2, 9.6], "bonds_at_the_saddle": "Al–F 3.36 Å", "log10_prefactor": 12.3}, {"step": "Al(CH3)3F* → Al(CH3)2F* + CH3*", "times": "10", "rev-vdW-DF2": [-0.18, 0.09, 11.4, 11.6, 11.7], "r²SCAN+rVV10": [-0.04, 0.15, 10.8, 11.1, 11.3], "optB88-vdW": [-0.26, 0.06, 11.7, 11.9, 11.9], "RPBE": [-0.45, 0.05, 11.8, 11.9, 12.0], "bonds_at_the_saddle": "Al–C 2.57 Å", "log10_prefactor": 12.4}, {"step": "Al(CH3)2F* → Al(CH3)2F(g)", "times": "10", "rev-vdW-DF2": [1.9, 1.9, -0.9, 2.5, 4.8], "r²SCAN+rVV10": [2.18, 2.18, -3.9, 0.0, 2.7], "optB88-vdW": [1.93, 1.93, -1.2, 2.2, 4.6], "RPBE": [1.1, 1.1, 7.6, 9.5, 10.8], "log10_prefactor": 19.2}, {"step": "Al(CH3)2* → Al(CH3)* + CH3*", "times": "3", "rev-vdW-DF2": [0.34, 0.6, 6.4, 7.4, 8.2], "r²SCAN+rVV10": [0.66, 0.93, 2.8, 4.5, 5.7], "optB88-vdW": [0.33, 0.55, 6.9, 7.9, 8.6], "RPBE": [0.27, 0.68, 5.5, 6.7, 7.6], "bonds_at_the_saddle": "Al–C 3.56 Å", "log10_prefactor": 12.7}, {"step": "Al(CH3)* → Al* + CH3*", "times": "3", "rev-vdW-DF2": [-0.21, 0.18, 10.7, 11.0, 11.3], "r²SCAN+rVV10": [-0.04, 0.4, 8.4, 9.1, 9.6], "optB88-vdW": [-0.28, 0.11, 11.5, 11.7, 11.8], "RPBE": [-0.32, 0.21, 10.4, 10.8, 11.1], "bonds_at_the_saddle": "Al–C 2.97 Å", "log10_prefactor": 12.7}, {"step": "2 RuAl(s) + Al* → Ru2Al3(s)", "times": "3", "reaction_energy_eV": {"rev-vdW-DF2": -1.61, "r²SCAN+rVV10": -2.03, "optB88-vdW": -1.53, "RPBE": -1.57}}, {"step": "CH3* → CH3(g)", "times": "19", "rev-vdW-DF2": [2.35, 2.35, -8.4, -4.3, -1.4], "r²SCAN+rVV10": [2.12, 2.12, -5.9, -2.2, 0.3], "optB88-vdW": [2.38, 2.38, -8.7, -4.5, -1.6], "RPBE": [2.03, 2.03, -5.0, -1.5, 1.0], "log10_prefactor": 16.4}]}]}, "competing_reactions": {"fastest_steps_of_each_reactant_and_ligand": {"RuF5*": [{"step": "RuF5* → RuF4* + F*, with no saddle by assumption", "values": "as above"}, {"step": "RuF5* + Al(CH3)3* → Al(CH3)3F* + RuF4*", "note": "Its top is the highest of several saddles.", "rev-vdW-DF2": [-2.02, 0.31, 10.9, 11.4, 11.8], "r²SCAN+rVV10": [-2.14, 0.26, 11.4, 11.8, 12.2], "optB88-vdW": [-2.04, 0.28, 11.2, 11.7, 12.0], "RPBE": [-1.78, 0.25, 11.5, 12.0, 12.3], "bonds_at_the_saddle": "Ru–F 2.44 Å, Al–F 4.72 Å", "log10_prefactor": 14.1}, {"step": "RuF5* + Al(CH3)2* → Al(CH3)2F* + RuF4*", "rev-vdW-DF2": [-2.63, 0.36, 9.6, 10.3, 10.8], "r²SCAN+rVV10": [-2.81, 0.38, 9.4, 10.1, 10.6], "optB88-vdW": [-2.67, 0.32, 10.1, 10.6, 11.0], "RPBE": [-2.47, 0.4, 9.2, 9.9, 10.4], "bonds_at_the_saddle": "Ru–F 2.71 Å, Al–F 3.89 Å", "log10_prefactor": 13.5}, {"step": "RuF5* → RuF5(g)", "rev-vdW-DF2": [8.92, 8.92, -75.6, -59.2, -47.7], "r²SCAN+rVV10": [9.21, 9.21, -78.7, -61.8, -49.9], "optB88-vdW": [9.2, 9.2, -78.6, -61.7, -49.8], "RPBE": [7.77, 7.77, -63.4, -49.1, -39.1], "log10_prefactor": 19.2}], "Al(CH3)3*": [{"step": "RuF5* + Al(CH3)3* → Al(CH3)3F* + RuF4*", "values": "as above"}, {"step": "Al(CH3)3* → Al(CH3)3(g)", "rev-vdW-DF2": [1.49, 1.49, 3.7, 6.3, 8.1], "r²SCAN+rVV10": [1.71, 1.71, 1.4, 4.4, 6.5], "optB88-vdW": [1.47, 1.47, 3.9, 6.5, 8.2], "RPBE": [0.55, 0.55, 13.0, 13.1, 13.1], "log10_prefactor": 19.4}, {"step": "Al(CH3)3* → Al(CH3)2* + CH3*", "values": "as above"}], "H2*": [{"step": "H2* → H2(g)", "rev-vdW-DF2": [0.05, 0.05, 11.7, 11.7, 11.6], "r²SCAN+rVV10": [0.04, 0.04, 11.8, 11.7, 11.6], "optB88-vdW": [0.06, 0.06, 11.6, 11.6, 11.5], "RPBE": [-0.01, 0.0, 12.3, 12.1, 12.0], "log10_prefactor": 12.1}, {"step": "H2* → 2 H*", "rev-vdW-DF2": [-0.34, 0.86, 1.5, 2.9, 3.9], "r²SCAN+rVV10": [-0.15, 0.84, 1.6, 3.0, 4.0], "optB88-vdW": [-0.44, 0.91, 0.9, 2.4, 3.4], "RPBE": [-0.33, 0.98, 0.2, 1.8, 3.0], "bonds_at_the_saddle": "H–H 1.11 Å", "log10_prefactor": 10.4}, {"step": "H2* + F* → HF* + H*", "rev-vdW-DF2": [1.57, 1.57, -6.1, -1.2], "r²SCAN+rVV10": [1.65, 1.65, -6.9, -3.8, -1.6], "optB88-vdW": [1.66, 1.66, -7.0, -3.8, -1.9], "RPBE": [1.55, 1.55, -6.4, -3.7, -1.8], "bonds_at_the_saddle": "H–H 1.26 Å, H–F 1.06 Å", "log10_prefactor": 10.7}], "CH3*": [{"step": "CH3* → CH2* + H*", "rev-vdW-DF2": [0.78, 1.94, -7.1, -3.8, -1.4], "r²SCAN+rVV10": [1.02, 2.0, -7.7, -4.3, -1.8], "optB88-vdW": [0.7, 2.04, -8.2, -4.7, -2.2], "RPBE": [0.83, 2.09, -8.7, -5.1, -2.5], "bonds_at_the_saddle": "C–H 1.45 Å", "log10_prefactor": 13.3}, {"step": "CH3* → CH3(g)", "values": "as above"}]}, "the_precursor_alone": {"gases_given_off_less_taken_up_per_nm2": {"RuF5(g)": -11, "RuF4(g)": 8.4, "[RuF5]2(g)": -0.094, "AlF3(g)": 0.075}, "left_on_each_nm2": {"F*": 14}, "doubt": "On a real face they may stay, or react in another way.", "one_of_its_routes": "RuF5(g) → RuF4(g) + F*", "steps": [{"step": "RuF5(g) → RuF5*", "rev-vdW-DF2": [-8.92, 0.0, 1.9, 3.3, 3.7], "r²SCAN+rVV10": [-9.21, 0.0, 0.1, 2.0, 3.2], "optB88-vdW": [-9.2, 0.0, 1.5, 3.7], "RPBE": [-7.77, 0.0, 3.8, 3.7, 3.7]}, {"step": "RuF5* → RuF4* + F*, with no saddle by assumption", "values": "as above"}, {"step": "RuF4* → RuF4(g)", "rev-vdW-DF2": [8.38, 8.38, -69.5, -54.1, -43.3], "r²SCAN+rVV10": [8.49, 8.49, -70.6, -55.0, -44.1], "optB88-vdW": [8.62, 8.62, -72.0, -56.2, -45.1], "RPBE": [7.14, 7.14, -56.2, -43.1, -34.0], "log10_prefactor": 19.6}]}, "by_thermodynamics": {"RuF5": {"reaction": "10/3 RuAl(s) + [RuF5]2(g) → 10/3 AlF3(s) + 16/3 Ru(s)", "electronic energy, and free energy at 200, 300 and 400 °C with each gas at 1 bar, in eV": {"rev-vdW-DF2": [-24.64, -23.06, -22.75, -22.44], "r²SCAN+rVV10": [-25.3, -23.71, -23.4, -23.09], "optB88-vdW": [-25.5, -23.91, -23.61, -23.3], "RPBE": [-20.86, -19.27, -18.97, -18.65]}}, "Al(CH3)3": {"reaction": "2 RuAl(s) + Al(CH3)3(g) → Ru2Al3(s) + 3/4 C(s) + 9/4 CH4(g)", "electronic energy, and free energy at 200, 300 and 400 °C with each gas at 1 bar, in eV": {"rev-vdW-DF2": [-2.11, -2.4, -2.47, -2.52], "r²SCAN+rVV10": [-2.29, -2.58, -2.64, -2.7], "optB88-vdW": [-1.95, -2.24, -2.3, -2.36], "RPBE": [-1.98, -2.27, -2.34, -2.4]}}, "H2": "none"}}, "simulated_growth": {"about": "Simulated every 25 °C. Growth is the metal's atoms a nm² in the last cycle, and counts from 0.15. That deposit may then still be changing, by tenfold or more. What one reactant deposits otherwise is named at about that share, and etching is a net loss of the metal. Such rates assume an endless supply of gas. Self-limited growth needn't be saturated, since the cycle may clear the residues that stop a reactant by itself. A window is where growth is self-limited, the metal's share of the deposit is within 9 at.% of the film's, the precursor doesn't go on depositing with its residues, and no foreign solid is named. One is named only if it's favoured at the end of every dose (in unlimited growth, of the precursor's), among the elements and the incomplete set of compounds, nearly all binary, that were calculated. The face also has to hold over one atom a nm² of each of its foreign elements, even if only in whole ligands, so a solid may be favoured within a window too. Of several, the one that gains most for each of its atoms is named, though another may be more stable. Where the cycles swing, and no solid passes that test in all of them, one that passes it in over half of them is named. All four functionals put every checked deposition from a halide, a carbonyl or RuO4 too far uphill, by about half of its enthalpy's mean size, so a lack of growth, or etching, may be false even where they agree.", "doubt": "That rate is an upper bound, and the pressure can be several powers of ten off, so any etching, onset or end of growth there is unsure. It counts as the film because the whole deposit is within 9 at.% of its composition. Such swings need the model's uniform layer, and may not be real. Near or below the simulated amounts of F*, DFT's layers rebuild the face or react, so their saturation is unsure, and a real face may go on reacting. Whether rev-vdW-DF2 has a window rests on which adsorbates are assumed to crowd each other.", "rev-vdW-DF2": {"outcomes": {"50 °C": "no growth of RuAl, with solid AlF3 favoured", "75 to 200 °C": "no growth of RuAl, with solid C favoured", "225 to 275 °C": "self-limited growth, off the film's composition", "300 °C": "self-limited growth; a dose converts or removes nearly all of the main solid within reach, so the amounts may depend on that assumed depth", "325 to 350 °C": "self-limited growth, off the film's composition; a dose converts or removes nearly all of the main solid within reach, so the amounts may depend on that assumed depth", "375 to 400 °C": "growth, off the film's composition; a dose converts or removes nearly all of the main solid within reach, so the amounts may depend on that assumed depth; the co-reactant by itself, from the clean face, goes on depositing its own metal", "425 to 450 °C": "growth, off the film's composition, with solid C favoured; a dose converts or removes nearly all of the main solid within reach, so the amounts may depend on that assumed depth; the co-reactant by itself, from the clean face, goes on depositing its own metal", "475 °C": "the cycles deposit an excess of the co-reactant's metal, off the film's composition, with solid C favoured; a dose converts or removes nearly all of the main solid within reach, so the amounts may depend on that assumed depth; the co-reactant by itself, from the clean face, goes on depositing its own metal", "500 to 650 °C": "the cycles deposit an excess of the co-reactant's metal, off the film's composition; a dose converts or removes nearly all of the main solid within reach, so the amounts may depend on that assumed depth; the co-reactant by itself, from the clean face, goes on depositing its own metal"}, "°C": [100, 150, 250, 350], "Ru in a cycle": [0, 0, 0, 2.1, 2.6, 2.9, 2.6], "Al in a cycle": [0, 0, 0, 0.17, 3.5, 5.7, 7.5], "Ru from the precursor alone": [0, 0, 0, 0, 0, 0, 0], "atoms from Al(CH3)3 alone, in one dose after a long exposure of the clean face": [0, 0, 0.0089, 0, 0.028, 0.36, 3.6], "where_the_layer_swings_from_cycle_to_cycle_so_that_the_last_ones'_mean_is_given": "325 and 400 °C", "at_200_°C_where_the_cycles_give_no_growth": {"left_on_each_nm2": {"F*": 19, "Al(CH3)3F*": 2.5}}}, "r²SCAN+rVV10": {"outcomes": {"50 to 100 °C": "no growth of RuAl, with solid AlF3 favoured", "125 to 200 °C": "no growth of RuAl, with solid C favoured", "225 °C": "self-limited growth, off the film's composition", "250 °C": "no growth of RuAl", "275 to 325 °C": "growth, off the film's composition; the co-reactant by itself, from the clean face, goes on depositing its own metal", "350 to 450 °C": "no growth of RuAl, with solid AlF3 favoured; the co-reactant by itself, from the clean face, goes on depositing its own metal", "475 °C": "growth, off the film's composition; a dose converts or removes nearly all of the main solid within reach, so the amounts may depend on that assumed depth; the co-reactant by itself, from the clean face, goes on depositing its own metal", "500 to 650 °C": "the cycles deposit an excess of the co-reactant's metal, off the film's composition; a dose converts or removes nearly all of the main solid within reach, so the amounts may depend on that assumed depth; the co-reactant by itself, from the clean face, goes on depositing its own metal"}, "°C": [100, 150, 250, 350], "Ru in a cycle": [0, 0, 0, 0.027, 0.78, 0, 0], "Al in a cycle": [0, 0, 0, 0.079, 1.6, 0, -0.028], "Ru from the precursor alone": [0, 0, 0, 0, 0, 0, 0], "atoms from Al(CH3)3 alone, in one dose after a long exposure of the clean face": [0, 0, 0.0057, 0.021, 0.77, 8.5, 66], "still_changing_in_the_last_cycle": "250 and 450 °C", "where_the_film_loses_almost_only_Al,_which_can't_last": "400 to 425 °C", "where_the_layer_swings_from_cycle_to_cycle_so_that_the_last_ones'_mean_is_given": "475 to 550 °C", "at_200_°C_where_the_cycles_give_no_growth": {"left_on_each_nm2": {"F*": 9.9, "Al(CH3)3F*": 2.5, "Ru(CH3)F4*": 1.7}}}, "optB88-vdW": {"outcomes": {"50 °C": "no growth of RuAl, with solid AlF3 favoured", "75 to 175 °C": "no growth of RuAl, with solid C favoured", "200 to 250 °C": "self-limited growth, off the film's composition", "300 °C": "self-limited growth; a dose converts or removes nearly all of the main solid within reach, so the amounts may depend on that assumed depth", "325 to 350 °C": "self-limited growth, off the film's composition; a dose converts or removes nearly all of the main solid within reach, so the amounts may depend on that assumed depth", "375 °C": "growth, off the film's composition; a dose converts or removes nearly all of the main solid within reach, so the amounts may depend on that assumed depth; the co-reactant by itself, from the clean face, goes on depositing its own metal", "400 °C": "no growth of RuAl, with solid AlF3 favoured; a dose converts or removes nearly all of the main solid within reach, so the amounts may depend on that assumed depth; the co-reactant by itself, from the clean face, goes on depositing its own metal", "425 °C": "growth, off the film's composition, with solid AlF3 favoured; a dose converts or removes nearly all of the main solid within reach, so the amounts may depend on that assumed depth; the co-reactant by itself, from the clean face, goes on depositing its own metal", "450 °C": "growth, off the film's composition; a dose converts or removes nearly all of the main solid within reach, so the amounts may depend on that assumed depth; the co-reactant by itself, from the clean face, goes on depositing its own metal", "475 to 525 °C": "the cycles deposit an excess of the co-reactant's metal, off the film's composition, with solid C favoured; a dose converts or removes nearly all of the main solid within reach, so the amounts may depend on that assumed depth; the co-reactant by itself, from the clean face, goes on depositing its own metal", "550 to 650 °C": "the cycles deposit an excess of the co-reactant's metal, off the film's composition; a dose converts or removes nearly all of the main solid within reach, so the amounts may depend on that assumed depth; the co-reactant by itself, from the clean face, goes on depositing its own metal"}, "°C": [100, 150, 250, 350], "Ru in a cycle": [0, 0, 1.1, 2.4, 3.0, 3.2, 0.12], "Al in a cycle": [0, 0, 0, 0.35, 3.8, 6.5, 0.45], "Ru from the precursor alone": [0, 0, 0, 0, 0, 0, 0], "atoms from Al(CH3)3 alone, in one dose after a long exposure of the clean face": [0, 0, 0.0087, 0, 0.0085, 0.28, 2.8], "where_the_layer_swings_from_cycle_to_cycle_so_that_the_last_ones'_mean_is_given": "400 to 450 °C", "at_175_°C_where_the_cycles_give_no_growth": {"left_on_each_nm2": {"F*": 16, "Al(CH3)3F*": 2.5, "Ru(CH3)F4*": 0.64, "RuF5*": 0.093}}}, "RPBE": {"outcomes": {"50 °C": "no growth of RuAl, with solid C favoured", "75 to 100 °C": "no growth of RuAl, with solid AlF3 favoured", "125 to 225 °C": "no growth of RuAl, with solid C favoured", "250 °C": "no growth of RuAl, with solid AlF3 favoured", "275 to 325 °C": "no growth of RuAl, with solid C favoured", "350 °C": "no growth of RuAl, with solid AlF3 favoured", "375 °C": "no growth of RuAl", "400 °C": "no growth of RuAl; the co-reactant by itself, from the clean face, goes on depositing its own metal", "425 to 550 °C": "self-limited growth, off the film's composition", "575 to 650 °C": "growth, off the film's composition; the co-reactant by itself, from the clean face, goes on depositing its own metal"}, "°C": [100, 150, 250, 350], "Ru in a cycle": [0, 0, 0, 0, 0, 0, 0], "Al in a cycle": [0, 0, 0, 0, -0.06, 0, 0], "Ru from the precursor alone": [0, 0, 0, 0, 0, 0, 0], "atoms from Al(CH3)3 alone, in one dose after a long exposure of the clean face": [0, 0, 0, 0.021, 0.059, 0.11, 0.18], "where_the_film_loses_almost_only_Al,_which_can't_last": "275 to 300 °C", "earlier_cycles_that_did_grow_where_the_last_doesn't,_if_ten_or_more": {"350 °C": 12}, "at_400_°C_where_the_cycles_give_no_growth": {"left_on_each_nm2": {"F*": 15}, "most_limiting_step": "Al(CH3)3F* → Al(CH3)2F* + CH3*, in the dose and purge of Al(CH3)3. Its barrier on the bare face is 0.05 eV. Made ten times faster both ways, it raises the growth a few cycles later from 1.4e-05 to 2.6, the most of 11 tried that pile up no residue."}}, "rev-vdW-DF2, if every adsorbate crowds every other": {"50 to 325 °C": "no growth of RuAl, with solid AlF3 favoured", "350 to 500 °C": "no growth of RuAl, with solid AlF3 favoured; the co-reactant by itself, from the clean face, goes on depositing its own metal", "525 to 650 °C": "no growth of RuAl; the co-reactant by itself, from the clean face, goes on depositing its own metal"}, "rev-vdW-DF2, if a metal atom can join or leave the film with one halogen, as at a kink": {"50 °C": "no growth of RuAl, with solid AlF3 favoured", "75 to 200 °C": "no growth of RuAl, with solid C favoured", "225 to 275 °C": "self-limited growth, off the film's composition", "300 °C": "self-limited growth; a dose converts or removes nearly all of the main solid within reach, so the amounts may depend on that assumed depth", "325 to 350 °C": "self-limited growth, off the film's composition; a dose converts or removes nearly all of the main solid within reach, so the amounts may depend on that assumed depth", "375 to 400 °C": "growth, off the film's composition; a dose converts or removes nearly all of the main solid within reach, so the amounts may depend on that assumed depth; the co-reactant by itself, from the clean face, goes on depositing its own metal", "425 to 450 °C": "growth, off the film's composition, with solid C favoured; a dose converts or removes nearly all of the main solid within reach, so the amounts may depend on that assumed depth; the co-reactant by itself, from the clean face, goes on depositing its own metal", "475 °C": "the cycles deposit an excess of the co-reactant's metal, off the film's composition, with solid C favoured; a dose converts or removes nearly all of the main solid within reach, so the amounts may depend on that assumed depth; the co-reactant by itself, from the clean face, goes on depositing its own metal", "500 to 650 °C": "the cycles deposit an excess of the co-reactant's metal, off the film's composition; a dose converts or removes nearly all of the main solid within reach, so the amounts may depend on that assumed depth; the co-reactant by itself, from the clean face, goes on depositing its own metal"}}, "one_simulated_cycle": {"about": "Only the largest amounts are given.", "doses": [{"dose": "RuF5", "gases_given_off_less_taken_up": {"RuF4(g)": 8.0, "CH3(g)": 5.2, "RuF5(g)": -4.0, "[RuF5]2(g)": -3.3, "HF(g)": 0.012, "[RuF5]3(g)": -0.0051}, "left_after_its_purge": {"F*": 21}, "change_in_solids": {"RuAl(s)": 6.6, "Ru2Al3(s)": -2.1, "Ru(s)": 0.38, "RuAl2(s)": -0.17}}, {"dose": "Al(CH3)3", "gases_given_off_less_taken_up": {"CH3(g)": 26, "Al(CH3)3(g)": -25, "Al(CH3)2F(g)": 21, "AlH(CH3)2(g)": 0.14, "C2H2(g)": 0.044, "CH4(g)": 0.04}, "left_after_its_purge": {"CH3*": 5.5}, "change_in_solids": {"RuAl(s)": -5.8, "Ru2Al3(s)": 3.0, "Ru(s)": -0.38, "RuAl2(s)": 0.23}}, {"dose": "H2", "gases_given_off_less_taken_up": {"CH4(g)": 0.1, "CH3(g)": 0.098, "H2(g)": -0.037, "Al(CH3)3(g)": 0.018, "C2H4(g)": 0.014}, "left_after_its_purge": {"CH3*": 5.2}, "change_in_solids": {"RuAl(s)": 0.036}}]}, "simulated_window_up_to_400_°C": {"rev-vdW-DF2": "300 °C", "r²SCAN+rVV10": "none", "optB88-vdW": "275 to 300 °C", "RPBE": "none", "agreement": "The functionals disagree on whether there is one.", "rev-vdW-DF2, if every adsorbate crowds every other": "none", "rev-vdW-DF2, if a metal atom can join or leave the film with one halogen, as at a kink": "300 °C", "caveat": "Within rev-vdW-DF2's window, a long dose of the precursor by itself favours solid AlF3. It might go on decomposing on that solid, which the model can't show, so a real window may end far lower.", "solids_within_a_cycle": "The model keeps such atoms on top, for another dose to remove, so a real film may be less pure, or that solid.", "self-limited growth, without the window's other conditions": {"rev-vdW-DF2": "225 to 350 °C", "r²SCAN+rVV10": "225 °C", "optB88-vdW": "200 to 350 °C", "RPBE": "none"}}}